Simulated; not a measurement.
{"formula": "CrAu14Ge", "space_group": "Amm2", "property": "orbital make-up of the electronic states", "method": {"name": "r²SCAN, with Löwdin's projections of the states", "program": "our DFT code", "known_error": "In our tests on 61 crystals, our DFT code and VASP agreed within 0.05 eV on a centre and 1 point on a share nine times in ten, but another choice of orbitals often changes a share by 10 to 60% of itself, and typically moves a centre by 0.1 eV, or by 0.3 for an early metal's d and 0.7 for a metal's p."}, "notes": ["Our DFT code projects the states on free atoms' orbitals, made orthogonal by Löwdin's method, and our own script averages over energy, so counts and shares are approximate.", "A shell's centre is the mean energy of the middle 80% of its filled states, over all its element's atoms, and its marks are the means around their 10% and 90% points. Its count includes its share of the bonds, so a formally empty shell has one too.", "Energies are from the Fermi level, and states are counted down to −12 eV, or −17 for Cr 3d, Ge 4s and Ge 4p. A shell may have gaps between its marks, so its centre is a mean and needn't be a level. Weight in a distant band can pull a mark far out, and the centre too.", "Densities of states are of both spins, and are converged to about 5%, except beside narrow peaks and in dips. Those at the Fermi level are averaged over about 0.1 eV, so beside a steep edge they take in its tail.", "These states are calculated without spin–orbit coupling, which would split Au 5d.", "The remaining notes are on the crystal's structure and ground state.", "r²SCAN puts the magnetic metals Cr, Fe and Co too low in energy beside many of their compounds, so one that has been made can seem unstable, most of all where that element is among its competing phases.", "r²SCAN can give a metal moments that are too large, or that the real one lacks, and can choose the wrong order."], "caution": "Some of these results are doubtful; see the notes after them.", "structure": {"cell": {"a": 9.597, "b": 5.755, "c": 10.109}, "sites": [["Cr", "2a", 0, 0, 0], ["Au", "2b", 0.5, 0, 0.1589], ["Au", "2b", 0.5, 0, 0.6601], ["Au", "4c", 0.2465, 0, 0.8299], ["Au", "4c", 0.252, 0, 0.3272], ["Au", "4d", 0, 0.2481, 0.2521], ["Au", "4e", 0.5, 0.2495, 0.9106], ["Au", "8f", 0.2445, 0.2494, 0.077], ["Ge", "2a", 0, 0, 0.5032]], "relaxed_in": "r²SCAN", "starting_structure": "a calculated one from the Alexandria database"}, "values": {"filled_shells": {"Cr 3d": {"electrons_per_atom": 5.0, "centre_eV": -1.66, "lower_mark_eV": -4.8, "upper_mark_eV": -0.6}, "Au 5d": {"electrons_per_atom": 9.7, "centre_eV": -4.38, "lower_mark_eV": -6.4, "upper_mark_eV": -2.4}, "Ge 4s": {"electrons_per_atom": 1.7, "centre_eV": -8.32, "lower_mark_eV": -10.6, "upper_mark_eV": -1.8}, "Ge 4p": {"electrons_per_atom": 2.9, "centre_eV": -4.09, "lower_mark_eV": -7.2, "upper_mark_eV": -0.5}}, "states_at_the_fermi_level_per_eV_per_atom": 0.33, "mean_states_per_eV_per_atom_in_ranges_from_the_fermi_level": {"−1.5 to 0 eV": 0.44, "−0.3 to 0 eV": 0.35, "0 to 0.3 eV": 0.33, "0 to 1.5 eV": 0.3}, "shares_at_the_fermi_level_percent": {"Au 5d": 25, "Ge 4p": 11, "Cr 3d": 10, "Ge 4s": 1, "the rest": 52}, "states_at_the_fermi_level_per_eV_per_atom_of_its_element": {"Cr 3d": 0.55, "Au 5d": 0.096, "Ge 4s": 0.078, "Ge 4p": 0.58}}, "ground_state": {"method": "r²SCAN", "program": "our DFT code", "energy_above_hull_meV_per_atom": 50, "magnetic_order": "antiferromagnetic"}, "notes_on_the_results": {"notes": ["Within 1.5 eV of the Fermi level the density of states, per eV and atom and averaged over about 0.1 eV, is highest (0.59) at −1.30 eV. Within 1.5 eV of the Fermi level it is lowest (0.28) at +1.30 eV.", "The rest of the states lies in shells that aren't named, such as most elements' outer s, or in no orbital, as between the atoms. At the Fermi level it is so large that the named shells are a poor description. Most metals' empty p shells aren't projected on, so their neighbours' counts and shares take in part of that weight.", "The remaining notes are on the crystal's structure and ground state.", "In its magnetic order, a distortion strains the crystal by up to 0.3% and shifts atoms by up to 0.06 Å, which is averaged out in the structure that is given."]}, "run_times": {"this_property": ["Our DFT code, r²SCAN single point with density of states (32 atoms, 7×7×7 k-mesh, 12×12×12 k-mesh for the density of states, spin-polarised): 93 min on 16 vCPUs (Intel Xeon)."]}}